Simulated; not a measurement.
{"formula": "Sr2Pt4GaAl3", "space_group": "P-4m2", "property": "plasma frequency and Fermi velocity", "method": {"name": "r²SCAN", "program": "The DFT code and BoltzTraP2 26.3.1", "known_error": "In our tests on 28 metals, its plasma frequencies missed the measured ones by 13% in the median and were mostly too high, most of all in the magnets Fe and FeSn, at 1.7 and 2.6 times the measured."}, "notes": ["BoltzTraP2 interpolated the bands from 270 irreducible k-points. The sums over the Fermi surface are at 300 K, without spin–orbit coupling. The plasma frequency is Drude's, unscreened. All electrons are taken to have one mean free path λ, which isn't calculated. Correlations that make electrons heavier are left out."], "values": {"plasma_frequency_eV": 4.92, "rms_fermi_velocity_1e5_m_per_s": 6.35, "resistivity_times_mean_free_path_1e-16_ohm_m2": 13.7, "lowest_plasma_frequency_eV": 3.35, "highest_plasma_frequency_eV": 5.54, "resistivity_times_mean_free_path_along_best_axis_1e-16_ohm_m2": 10.7, "resistivity_times_mean_free_path_along_worst_axis_1e-16_ohm_m2": 31.4}, "structure": {"cell": {"a": 4.429, "c": 10.056}, "sites": [["Sr", "2g", 0, 0.5, 0.2464], ["Pt", "1a", 0, 0, 0], ["Pt", "1b", 0.5, 0.5, 0], ["Pt", "2g", 0, 0.5, 0.6291], ["Ga", "1c", 0.5, 0.5, 0.5], ["Al", "1d", 0, 0, 0.5], ["Al", "2g", 0, 0.5, 0.8798]], "relaxed_in": "r²SCAN", "starting_structure": "a calculated one from the Alexandria database"}, "ground_state": {"method": "r²SCAN", "program": "dft", "energy_above_hull_meV_per_atom": 7, "magnetic_order": "none"}, "notes_on_the_results": {"notes": ["The plasma frequency is 5.54 eV in the ab plane and 3.35 along c, with a root mean square of 4.92. On their own k-mesh, these sums have 0.45 states per eV and atom at the Fermi level.", "The resistivity times λ is 10.7 × 10⁻¹⁶ Ω m² in the ab plane and 31.4 along c, with a harmonic mean of 13.7."]}, "run_times": {"this_property": ["r²SCAN single point with band energies (10 atoms, 256 k-points, bands at 50 k-points): 27 s on 4 vCPUs (AMD EPYC).", "r²SCAN single point with band energies, 4 runs (10 atoms, 256 k-points): from 16 s (bands at 115 k-points) to 22 s (bands at 320 k-points) on 16 vCPUs (AMD EPYC), summing to 79 s.", "BoltzTraP2, band interpolation and Boltzmann transport, 3 runs (10 atoms, 10 bands): from 6 s (50 irreducible k-points) to 7 s (270 irreducible k-points) on 4 vCPUs (AMD EPYC), summing to 20 s.", "Together these used 24 vCPU-minutes."]}}